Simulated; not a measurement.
{"formula": "Ru2MnGa", "space_group": "Fm-3m", "property": "relaxed structure and ground state", "method": {"name": "PBE0", "program": "dft", "in_general": "The crystal is relaxed with density functional theory in a plane-wave PAW code, using PBE0, a hybrid functional with a quarter of exact exchange, with spin. DFT starts from a learned potential's guess (PET-MAD or PET-OMat) where that lies near the starting structure, and from the starting structure too where the guess goes far. A few collinear magnetic orders are tried wherever a moment survives, and the relaxation keeps the starting symmetry unless such an order lowers it. All this is at 0 K, for perfectly ordered crystals, without zero-point energy, spin–orbit coupling, a Hubbard U or long-range dispersion forces. Here r²SCAN relaxes each crystal first and searches its magnetic orders. PBE0 then relaxes it again on a coarser k-mesh, and its energy is corrected to the usual mesh by the change that r²SCAN shows between the two. In HSE06, where we tested it, that leaves an error of about 2 meV per atom in an insulator, and up to 20 in a metal. Where both functionals give a crystal no moments and a gap of over 0.15 eV, and r²SCAN shows that the coarser mesh displaces its structure, that is corrected in the same way.", "caveats": ["In a magnetic alloy or element, PBE0 has several states of the d orbitals, and one of lower symmetry may lie below this one. In our tests in HSE06 one did in four of eight such metals, by 0.04 to 0.21 eV per atom. Opposed spins can themselves lower the symmetry and reach such a state, so the difference between the two orders may be off by as much."]}, "notes": ["In a magnetic alloy or element, PBE0 has several states of the d orbitals, and one of lower symmetry may lie below this one. In our tests in HSE06 one did in four of eight such metals, by 0.04 to 0.21 eV per atom. Opposed spins can themselves lower the symmetry and reach such a state, so the difference between the two orders may be off by as much.", "PBE0 began from r²SCAN's result, and ran on a coarser k-mesh. Its energy is corrected to the usual mesh by the change that r²SCAN shows between the two, which in a metal leaves it uncertain by 5 to 20 meV per atom."], "values": {"volume_Å3_per_atom": 13.36, "density_g_per_cm3": 10.15, "formation_energy_eV_per_atom": -0.343, "band_gap_eV": 0.0, "magnetic_order": "antiferromagnetic", "net_spin_moment_μB_per_formula_unit": 0.0, "largest_atomic_spin_moment_μB": 3.6}, "structure": {"cell": {"a": 5.979}, "sites": [["Ru", "8c", 0.25, 0.25, 0.25], ["Mn", "4a", 0, 0, 0], ["Ga", "4b", 0.5, 0.5, 0.5]], "relaxed_in": "PBE0", "starting_structure": "a calculated one from the Materials Cloud three-dimensional crystals database, as copied in the data set Massive Atomic Diversity", "before_relaxation": {"space_group": "Fm-3m", "cell": {"a": 5.913}, "sites": [["Ru", "8c", 0.25, 0.25, 0.25], ["Mn", "4a", 0, 0, 0], ["Ga", "4b", 0.5, 0.5, 0.5]]}}, "notes_on_the_results": {"notes": ["Relaxed Ru₂MnGa: space group Fm-3m, 4 atoms in the primitive cell, 13.36 Å³ per atom, 10.15 g/cm³", "Neighbours: Ru has 4 Ga at 2.59 Å, 4 Mn at 2.59 Å and 6 Ru at 2.99 Å. Mn has 8 Ru at 2.59 Å and 6 Ga at 2.99 Å. Ga has 8 Ru at 2.59 Å and 6 Mn at 2.99 Å.", "Formation energy: −0.343 eV per atom, from hcp Ru (space group P6_3/mmc), antiferromagnetic δ-Mn (space group Im-3m, not its usual form) and α-Ga (space group Cmce).", "Magnetism: undecided, since PBE0 can't rank its best parallel and opposed orders. The results here are for the one that is antiferromagnetic, with no net moment. Spins are opposed in half of the Mn–Mn pairs at 4.23 Å and in all at 5.98 Å. The spins form alternating (111) layers, 3.5 Å apart. The moments within atomic spheres, whose radii are about 0.4 of each atom's shortest bond and so grow with it, are Ru 0.15 and −0.21; Mn ±3.60 μB. r²SCAN searched the magnetic orders from six collinear starts, and its best whose large Mn spins aren't parallel was then relaxed in PBE0 too. In PBE0 that lies 25 meV per Mn below the state whose large Mn spins are parallel, give or take 80 on these k-meshes, which is too little to rank them. The order that can't be ranked against this one has a net moment. In r²SCAN itself, the best order with opposed spins lies 47 meV per Mn below parallel spins.", "r²SCAN had relaxed the crystal to 13.22 Å³ per atom.", "Band gap (PBE0): none, so it is a metal."]}, "run_times": {"this_calculation": ["r²SCAN single point, 2 runs (4 atoms, spin-polarised): 6 s (6×6×6 k-mesh) and 13 s (9×9×9 k-mesh, light settings) on 4 vCPUs.", "r²SCAN relaxation (4 atoms, 9×9×9 k-mesh, spin-polarised, 3 steps): 9 s on 4 vCPUs (AMD EPYC).", "r²SCAN relaxation, 2 runs (spin-polarised): 10 s (4 atoms, 16×16×16 k-mesh, 4 steps) and 10 s (8 atoms, 392 k-points, 5 steps) on 16 vCPUs (AMD EPYC).", "r²SCAN single point, 12 runs: from 7 s (4 atoms, 9×9×9 k-mesh, light settings) to 40 s (16 atoms, 216 k-points, spin-polarised, light settings) on 4 vCPUs, summing to 3.8 min.", "PBE0 single point, 4 runs (spin-polarised): from 1.8 min (4 atoms, 8×8×8 k-mesh) to 16 min (8 atoms, 256 k-points) on 16 vCPUs, summing to 26 min.", "PBE0 relaxation, 2 runs (spin-polarised, 4 steps): 3.2 min (4 atoms, 8×8×8 k-mesh) and 9.5 min (8 atoms, 256 k-points) on 16 vCPUs (AMD EPYC).", "Together these used 11 vCPU-hours."]}}